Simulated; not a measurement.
{"step": "CoH(PF3)3* → CoH(PF3)2* + PF3*", "face": "CoSi₂(111)", "about": "Part of a network of reactions for the thermal atomic layer deposition of CoSi2 on itself. The slab was cut from the crystal at rev-vdW-DF2's lattice (a = 5.349 Å), and is 10.7 Å thick, with its lowest 50% of atoms held and Si outermost. In rev-vdW-DF2 it had the lowest surface energy of 18 endings of 9 low-index faces that aren't polar, each in its smallest cell, at chemical potentials midway between those of the film's equilibria with its two neighbouring solids. In rev-vdW-DF2's tests of this slab with Cl, CO and an adatom, a finer k-mesh than the energies' moved an energy of adsorption by up to 0.02 eV (1.6%), a wider cell (where the site was the same) by 0.01 eV (1.2%), and more held layers by 0.09 eV (7.5%), where the percentages are of those energies' mean size.", "method": "Plane-wave PAW DFT in our DFT code. rev-vdW-DF2 made the structures and vibrations, from starts that learned potentials proposed, and r²SCAN+rVV10, optB88-vdW and RPBE are single points on those structures. optB88-vdW is close kin to rev-vdW-DF2, so their agreement shows little, and RPBE has no dispersion, so it binds large fragments too weakly. A star marks what is adsorbed. Each fragment is alone in its cell on a clean face, where a film that grows is crowded and rough. Energies are electronic, with no zero-point energy unless they say so. The slab is Co48Si96, with its lowest 72 atoms held, in a cell of 1.49 nm² by 27.5 Å, with a dipole correction. Its k-mesh is 2×2 shifted for structures and 3×3 shifted for energies, which are extrapolated from a Gaussian smearing of 0.2 eV. Each energy had a search for lower electronic states. rev-vdW-DF2's also tested for a magnet, and the other methods have spin only where it found one. Wavenumbers are with the slab held still, so by the reduced mass the stretch of a bond to one of its atoms is too low, by up to about half where that atom is much the lighter. Reactants and products are each at their lowest found, and apart, from runs that aren't among those timed here. Atoms count as bonded within 1.22 times the sum of their covalent radii plus 0.1 Å, and hollows of different stacking aren't told apart.", "search": "The learned potential PET-MAD began 18 scans and 40 guesses with the bonds half made, and refined the lowest, which it also tried at 24 other places. Another learned potential climbed from 32 copies of the lowest tops. DFT tried 3 of the lowest paths, and a lower one may exist. Moves between sites and conformers are taken to be faster than the step. One calculator jumped between all these structures, which is the likely cause of any warning on its trajectory's energy.", "known_errors": ["Against 15 barriers of small molecules on Ru, Rh, Ir and NiAl, derived from measurements (three are those of functionals that match molecular beams, one of them RPBE), the mean absolute error was 0.41 eV (46% of the mean size) in rev-vdW-DF2, 0.50 (55%) in r²SCAN+rVV10, 0.35 (39%) in optB88-vdW and 0.16 (18%) in RPBE. On average rev-vdW-DF2 put the 7 from the gas 0.56 eV (77%) too low, the 5 splittings on the surface 0.29 eV (31%) too low and the 3 recombinations 0.28 eV (22%) too high. In rev-vdW-DF2, 29 differences between them of over 0.2 eV (0.87 on average) were 58% off, and 86% had the right sign. So rev-vdW-DF2 missed our pass mark (0.2 eV and 25%, with differences under 50% off and 85% right in sign). RPBE met it. Trends between faces are barely tested. No measured case had a halogen, a precursor or a large ligand, or was on Mo or a silicide.", "In all 26 whole reactions that were checked against tabulated enthalpies (of metal halides, carbonyls and RuO₄), all four methods put the way from the gaseous precursor to the film too far uphill, by a mean 1.6 to 1.9 eV a molecule (47% to 57% of the mean size). Their spread doesn't show this error, and how it's shared among the steps is unknown.", "A random 162 steps were searched again on PET-MAD alone, about three times as hard and from another seed. In rev-vdW-DF2 its top was over 0.1 eV lower (about 14% of a typical barrier) in 24, and that much higher in 11. Only 10 of the lower ones were converged saddles that lead to the products, and those were at most 0.5 eV lower.", "As a test of the program alone, VASP made r²SCAN+rVV10 single points on the same structures for 1099 steps of smaller fragments without spin. Its barriers differed from our DFT code's by a mean 0.004 eV (0.6% of their mean size), and by at most 0.03."], "outcome": "The top is a saddle that was converged on DFT's forces, with a negative curvature along its mode. DFT relaxations from its two sides gave the structures before and after it. Those could stop at 0.05 eV/Å, so either may be a shelf and no true minimum.", "top_above_the_reactants_eV": {"rev-vdW-DF2": 0.84, "r²SCAN+rVV10": 1.03, "optB88-vdW": 0.78, "RPBE": 0.76, "range": "0.27 eV, 32% of their mean size (0.25 eV without RPBE)"}, "reaction_energy_eV": {"rev-vdW-DF2": -0.95, "r²SCAN+rVV10": -1.37, "optB88-vdW": -0.73, "RPBE": -0.91, "range": "0.64 eV, 65% of their mean size (0.64 eV without RPBE)", "signs": "agree"}, "rates": {"about": "By transition-state theory, at kT/h over the highest in free energy of the top and the two sides, with no tunnelling, diffusion or count of equivalent paths. Where two fragments meet, a constant is per site, and is to be multiplied by both coverages. The adsorbate's atoms vibrate harmonically on a rigid slab, with imaginary modes and those under 50 cm⁻¹ raised to that, which understates the entropy of what is loosely bound.", "°C": [200, 300, 400], "forward": {"rev-vdW-DF2_zero_point_change_to_the_top_eV": -0.04, "rev-vdW-DF2_prefactor_over_the_top_at_300_°C_per_s": "5.4e+13", "log10_rate_constant_per_s": {"rev-vdW-DF2": [5.2, 6.7, 7.8], "r²SCAN+rVV10": [3.1, 5.0, 6.4], "optB88-vdW": [5.8, 7.2, 8.2], "RPBE": [6.0, 7.4, 8.4], "range": [2.9, 2.4, 2.0], "range_without_RPBE": [2.7, 2.2, 1.8]}}, "backward": {"rev-vdW-DF2_zero_point_change_to_the_top_eV": -0.02, "rev-vdW-DF2_prefactor_over_the_top_at_300_°C_per_s": "7.9e+13", "log10_rate_constant_per_s": {"rev-vdW-DF2": [-5.0, -1.7, 0.7], "r²SCAN+rVV10": [-11.5, -7.0, -3.9], "optB88-vdW": [-2.0, 0.8, 2.8], "RPBE": [-3.7, -0.6, 1.6], "range": [9.5, 7.8, 6.7], "range_without_RPBE": [9.5, 7.8, 6.7]}}}, "in_rev-vdW-DF2": {"apart": {"CoH(PF3)3*": "Co to 1 Co and 2 Si; H to 1 Co", "CoH(PF3)2*": "Co to 3 Co and 4 Si; H to 1 Co", "PF3*": "P to 1 Co"}, "along_the_path": {"before": {"eV_against_the_top_on_the_structures_mesh": -0.85, "parting_Co1–P11_Å": 2.1, "bonded": "Co to 1 Co and 2 Si; H to 1 Co"}, "top": {"eV_against_the_top_on_the_structures_mesh": 0.0, "parting_Co1–P11_Å": 3.1, "bonded": "Co to 1 Co and 2 Si; H to 1 Co"}, "after": {"eV_against_the_top_on_the_structures_mesh": -0.78, "parting_Co1–P11_Å": 4.48, "bonded": "Co to 3 Co and 4 Si; H to 1 Co"}}, "at_the_top": {"bonds_to_the_slab_Å": {"Co1–Si(s)": [2.43, 2.46], "Co1–Co(s)": [2.47], "H14–Co(s)": [1.66]}, "own_bonds_Å": {"Co1–P3": 2.08, "F2–P3": 1.58, "P3–F4": 1.58, "P3–F5": 1.58, "Co1–P7": 2.09, "F6–P7": 1.58, "P7–F8": 1.58, "P7–F9": 1.59, "F10–P11": 1.59, "P11–F12": 1.6, "P11–F13": 1.59, "Co1–H14": 1.65}, "bader_charge_e": -0.43, "bader_charges_e": {"Co1": 0.01, "F2": -0.78, "P3": 2.35, "F4": -0.8, "F5": -0.81, "F6": -0.8, "P7": 2.33, "F8": -0.79, "F9": -0.81, "F10": -0.79, "P11": 2.31, "F12": -0.8, "F13": -0.8}, "work_function_eV": {"clean": 5.15, "with_it": 5.51}, "d_band_centre_of_the_bonded_atoms_when_clean_eV": -1.25, "largest_move_of_a_slab_atom_Å": 0.16, "wavenumbers_cm-1": "57i 21 29 34 36 42 50 55 59 70 79 86 91 98 129 171 190 210 225 301 316 326 328 339 350 358 376 444 486 494 516 762 778 780 784 803 807 817 825 855 1169 1225", "structure_Å": "Co1 0.00 0.00 1.70; F2 -0.42 -1.40 4.49; P3 -0.96 -1.29 3.02; F4 -2.48 -1.06 3.38; F5 -1.03 -2.85 2.73; F6 1.22 2.64 3.09; P7 -0.03 1.68 2.94; F8 -0.28 1.45 4.48; F9 -1.13 2.81 2.74; F10 2.42 -0.06 4.22; P11 2.70 -0.92 2.91; F12 4.27 -1.11 3.17; F13 2.24 -2.33 3.47; H14 0.59 -1.32 0.91; Co(s) 0.44 -0.71 -0.63; Si(s) -1.77 -0.56 0.13; Si(s) 1.42 1.25 0.13"}}, "notes": ["Whatever has over nine atoms other than H is in a wider cell than the rest. Each energy is taken against its own cell's clean slab."], "run_times": ["a search for a fragment's poses with the learned potential PET-MAD (158 atoms): 1,597 s on 16 vCPUs (AMD EPYC).", "a search for a step's saddles with the learned potential PET-MAD (158 atoms): 5,876 s on 16 vCPUs (Intel Xeon).", "rev-vdW-DF2 search for a saddle and its ends in our DFT code, with the learned potential PET-MAD choosing the steps, 3 runs (158 atoms): 896 to 7,502 s each on 16 vCPUs (AMD EPYC, Intel Xeon).", "rev-vdW-DF2 relaxation of a slab in our DFT code (144 atoms): 66 s on 16 vCPUs (AMD EPYC).", "rev-vdW-DF2 single point on a slab in our DFT code, with a search for lower electronic states, 3 runs (144 to 158 atoms): 46 to 1,630 s each on 16 vCPUs (AMD EPYC, Intel Xeon).", "r²SCAN+rVV10 single point on a slab in our DFT code, with a search for lower electronic states, 2 runs (144 to 158 atoms): 309 to 345 s each on 16 vCPUs (AMD EPYC).", "optB88-vdW single point on a slab in our DFT code, with a search for lower electronic states, 2 runs (144 to 158 atoms): 97 to 118 s each on 16 vCPUs (AMD EPYC).", "RPBE single point on a slab in our DFT code, with a search for lower electronic states, 2 runs (144 to 158 atoms): 66 to 107 s each on 16 vCPUs (AMD EPYC).", "searches for saddles and their ends with a learned potential, and not DFT (158 atoms): 55 s on one shared H100.", "rev-vdW-DF2 relaxation of a held top in our DFT code, with the learned potential PET-MAD choosing the steps (158 atoms): 165 s on 16 vCPUs (AMD EPYC).", "rev-vdW-DF2 force constants of an adsorbate by finite differences in our DFT code, 3 runs (158 atoms): 829 to 1,152 s each on 16 vCPUs (AMD EPYC, Intel Xeon)."]}